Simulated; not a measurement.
{"formula": "LaPd2SnSb", "space_group": "P4/nmm", "property": "orbital make-up of the electronic states", "method": {"name": "r²SCAN, with Löwdin's projections of the states", "program": "our DFT code", "known_error": "In our tests on 61 crystals, our DFT code and VASP agreed within 0.05 eV on a centre and 1 point on a share nine times in ten, but another choice of orbitals often changes a share by 10 to 60% of itself, and typically moves a centre by 0.1 eV, or by 0.3 for an early metal's d and 0.7 for a metal's p."}, "notes": ["Our DFT code projects the states on free atoms' orbitals, made orthogonal by Löwdin's method, and our own script averages over energy, so counts and shares are approximate.", "A shell's centre is the mean energy of the middle 80% of its filled states, over all its element's atoms, and its marks are the means around their 10% and 90% points. Its count includes its share of the bonds, so a formally empty shell has one too.", "Energies are from the Fermi level, and states are counted down to −12 eV, or −17 for La 5d, Sn 5s, Sn 5p, Sb 5s and Sb 5p. A shell may have gaps between its marks, so its centre is a mean and needn't be a level. Weight in a distant band can pull a mark far out, and the centre too.", "Densities of states are of both spins, and are converged to about 5%, except beside narrow peaks and in dips. Those at the Fermi level are averaged over about 0.1 eV, so beside a steep edge they take in its tail.", "The rest of the states lies in shells that aren't named, such as most elements' outer s, or in no orbital, as between the atoms. Most metals' empty p shells aren't projected on, so their neighbours' counts and shares take in part of that weight.", "The d shell of La is wide enough to take in part of the neighbours' states, so its weight in the filled states and at the Fermi level can be too high.", "The f shell of La is empty in the free atom, so its count is mixed in from other states, and its weight in the filled states and at the Fermi level depends much on the projection.", "These states are calculated without spin–orbit coupling, which would split Sb 5p and Sn 5p."], "values": {"filled_shells": {"La 5d": {"electrons_per_atom": 2.1, "centre_eV": -2.3, "lower_mark_eV": null, "upper_mark_eV": -0.4}, "La 4f": {"electrons_per_atom": 0.2, "centre_eV": -1.7, "lower_mark_eV": -4.7, "upper_mark_eV": -0.2}, "Pd 4d": {"electrons_per_atom": 9.3, "centre_eV": -3.43, "lower_mark_eV": -4.8, "upper_mark_eV": -1.8}, "Sn 5s": {"electrons_per_atom": 1.4, "centre_eV": -7.74, "lower_mark_eV": -9.9, "upper_mark_eV": -2.3}, "Sn 5p": {"electrons_per_atom": 2.7, "centre_eV": -3.16, "lower_mark_eV": null, "upper_mark_eV": -0.7}, "Sb 5s": {"electrons_per_atom": 1.5, "centre_eV": -10.05, "lower_mark_eV": -10.6, "upper_mark_eV": -5.5}, "Sb 5p": {"electrons_per_atom": 3.5, "centre_eV": -3.41, "lower_mark_eV": -5.2, "upper_mark_eV": -0.7}}, "states_at_the_fermi_level_per_eV_per_atom": 0.37, "mean_states_per_eV_per_atom_in_ranges_from_the_fermi_level": {"−1.5 to 0 eV": 0.61, "−0.3 to 0 eV": 0.41, "0 to 0.3 eV": 0.39, "0 to 1.5 eV": 0.36}, "shares_at_the_fermi_level_percent": {"La 5d": 25, "Pd 4d": 23, "Sb 5p": 20, "Sn 5p": 15, "La 4f": 5, "Sn 5s": 4, "Sb 5s": 1, "the rest": 6}, "states_at_the_fermi_level_per_eV_per_atom_of_its_element": {"La 5d": 0.46, "La 4f": 0.1, "Pd 4d": 0.21, "Sn 5s": 0.068, "Sn 5p": 0.28, "Sb 5s": 0.026, "Sb 5p": 0.38}}, "structure": {"origin_choice": 2, "cell": {"a": 4.555, "c": 10.927}, "sites": [["La", "2c", 0.25, 0.25, 0.2386], ["Pd", "2a", 0.75, 0.25, 0], ["Pd", "2c", 0.25, 0.25, 0.6311], ["Sn", "2b", 0.75, 0.25, 0.5], ["Sb", "2c", 0.25, 0.25, 0.8695]], "relaxed_in": "r²SCAN", "starting_structure": "a calculated one from the Open Quantum Materials Database"}, "ground_state": {"method": "r²SCAN", "program": "our DFT code", "energy_above_hull_meV_per_atom": 5, "magnetic_order": "none"}, "notes_on_the_results": {"notes": ["Part of La 5d lies far down, among the s bands, which pull its lower mark down to −7.0 eV, so that isn't given as a value.", "Part of Sn 5p lies far down, among the s bands, which pull its lower mark down to −6.8 eV, so that isn't given as a value.", "Within 1.5 eV of the Fermi level the density of states, per eV and atom and averaged over about 0.1 eV, is highest (0.90) at −1.15 eV. It stays above half of that from −1.88 to −0.33 eV, which reaches beyond those 1.5 eV. Within 1.5 eV of the Fermi level it is lowest (0.13) at +1.15 eV."]}, "run_times": {"this_property": ["Our DFT code, r²SCAN single point with density of states (10 atoms, 256 k-points, 1,350-point k-mesh for the density of states): 24 s on 16 vCPUs (AMD EPYC)."]}}